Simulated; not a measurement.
{"formula": "FeCl2", "space_group": "C2/m", "property": "relaxed structure and ground state", "method": {"name": "MS2", "program": "VASP 6.6.1", "in_general": "The crystal is relaxed with density functional theory in VASP, a plane-wave PAW code, using MS2, a meta-GGA functional, with spin. DFT starts from a learned potential's guess (PET-MAD or PET-OMat) where that lies near the starting structure, and from the starting structure too where the guess goes far. A few collinear magnetic orders are tried wherever a moment survives, and the relaxation keeps the starting symmetry unless such an order lowers it. All this is at 0 K, for perfectly ordered crystals, without zero-point energy, spin–orbit coupling, a Hubbard U or long-range dispersion forces. VASP gives the energies, forces and stresses, and our own optimiser moves the atoms and the cell, with the stress corrected for the finite cutoff. In our tests, runs on one structure settled in states up to 0.17 eV per atom apart, and volumes were up to 8% too small."}, "caution": "Some of these results are doubtful; see the notes after them.", "values": {"volume_Å3_per_atom": 23.1, "density_g_per_cm3": 3.04, "formation_energy_eV_per_atom": -0.911, "band_gap_eV": 1.13, "least_direct_gap_eV": 1.13, "magnetic_order": "antiferromagnetic", "net_spin_moment_μB_per_formula_unit": 0.0, "largest_atomic_spin_moment_μB": 3.51}, "structure": {"cell": {"a": 6.271, "b": 3.512, "c": 6.73, "beta": 110.76}, "sites": [["Fe", "2a", 0, 0, 0], ["Cl", "4i", 0.2515, 0, 0.7821]], "relaxed_in": "MS2", "starting_structure": "a calculated one from the Materials Project", "before_relaxation": {"space_group": "R-3m", "cell": {"a": 3.526, "c": 18.275}, "sites": [["Fe", "3a", 0, 0, 0], ["Cl", "6c", 0, 0, 0.2579]]}}, "notes_on_the_results": {"notes": ["Relaxed FeCl₂: space group C2/m, 3 atoms in the primitive cell, 23.10 Å³ per atom, 3.04 g/cm³", "The crystal began in space group R-3m with 3 atoms in the primitive cell, and lost some of that symmetry.", "Neighbours: Fe has 6 Cl (4 at 2.46 and 2 at 2.51 Å) [FeCl₆ octahedron]. Cl has 3 Fe (2 at 2.46 and 1 at 2.51 Å). The shortest Fe–Fe distance is 3.51 Å.", "The strongest bonds, judged by their lengths, form layers, and the shortest contact between those is Cl–Cl at 3.98 Å.", "Formation energy: −0.911 eV per atom, from ferromagnetic bcc Fe (space group Im-3m) and Cl₂ molecules.", "Magnetism: undecided, since the states that were compared may fill their orbitals differently. The results here are for the one that ends lowest, which is antiferromagnetic, with no net moment. Spins are opposed in all of the Fe–Fe pairs at 3.51 Å and in half at 3.59 Å. The spins form (010) layers 1.8 Å apart, two up and two down. The moments within atomic spheres, whose radii are about 0.4 of each atom's shortest bond and so grow with it, are Fe ±3.51, Cl ±0.03 μB.", "This is the lowest state found from 12 collinear starts. On the structure relaxed from parallel spins, rougher runs with fewer k-points give the states these energies in meV per Fe, by the share of Fe–Fe pairs that are opposed: this order (2/3 at 3.53 Å, 1/3 at 6.12 Å and 1/3 at 6.61 Å), −187; 2/3 at 3.53 Å, 1/3 at 6.12 Å and 2/3 at 6.61 Å, −187; 2/3 at 3.53 Å, 2/3 at 6.12 Å and 2/3 at 6.61 Å, −173; 2/3 at 3.53 Å, 2/3 at 6.12 Å and 1/3 at 6.61 Å, −173; parallel, 0. With each relaxed and with the full k-points, this state lies 189 meV per Fe below parallel spins. The list leaves out further states, from −0.2 up. In the list, the state at 0 is a metal.", "The starting symmetry leaves electrons in a partly filled degenerate level, which this order's lower symmetry splits. Parallel spins weren't found with it split alike, so the difference between the two isn't a coupling of spins alone, and isn't counted as one.", "Band gap (MS2): 1.13 eV, direct. That is in the zone of the magnetic cell, which is 4 times as large as the crystal's primitive cell and folds its bands."]}, "run_times": {"this_calculation": ["VASP, MS2 single point, 13 runs (light settings): from 71 s (3 atoms, 242 k-points) to 57 min (6 atoms, 100 k-points, spin-polarised) on 4 vCPUs, summing to 1.8 h.", "VASP, MS2 single point, 4 runs (12 atoms, 64 k-points, spin-polarised, light settings): 4.1 to 7.8 min each on 16 vCPUs, summing to 26 min.", "The learned potential PET-OMat, finite-difference Hessian to precondition DFT's relaxation, 6 runs: from 7 s (3 atoms) to 14 s (12 atoms) on 4 vCPUs (AMD EPYC), summing to 65 s.", "VASP, MS2 relaxation, 4 runs (spin-polarised): from 11 min (3 atoms, 1,728 k-points, 3 steps) to 42 min (12 atoms, 3×3×3 k-mesh, 9 steps) on 16 vCPUs (AMD EPYC), summing to 1.7 h.", "VASP, MS2 relaxation, 2 runs (3 atoms): 5.7 min (432 k-points, 4 steps) and 45 min (338 k-points, 18 steps) on 4 vCPUs (AMD EPYC).", "VASP, MS2 single point with band energies (12 atoms, 72 k-points, bands at 99 k-points, spin-polarised): 24 min on 16 vCPUs (AMD EPYC).", "Together these used 51 vCPU-hours."]}}